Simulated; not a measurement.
{"formula": "Cs2TiSb2", "space_group": "Ibam", "property": "Mössbauer parameters", "of": {"nucleus": "121Sb"}, "method": {"name": "r²SCAN+rVV10", "program": "dft", "known_error": "In our tests its isomer shifts missed 16 measured ones by 0.5 mm/s on average, and its quadrupole couplings missed 83 measured ones of various elements, three of them Sb's, by 10% in the median."}, "notes": ["The parameters are for atoms at rest. Velocities are for the γ ray of 37.13 keV. The coupling is eQVzz, for the ground level's tabulated quadrupole moment Q of −543 mb (Stone, IAEA, INDC(NDS)-0833, 2021).", "The isomer shift is against InSb, from the density at the nucleus by a straight line that is fitted to the measured shifts of 16 sites. In our tests that line put InSb itself at +0.47 mm/s, and not at zero. How well it ranks similar crystals hasn't been tested.", "Spin–orbit coupling is left out, which can move the gradients at and beside Sb. In our tests it moved some heavy elements' by next to nothing, and Bi's in Bi₂Se₃ by over half."], "caution": "The crystal's structure or ground state is in some doubt; see the notes after the results.", "values": {"sites": {"Sb": {"isomer_shift_mm_per_s": 0.63, "quadrupole_coupling_mm_per_s": -6.23, "Vzz_1e21_V_per_m2": 14.2, "asymmetry": 0.31, "Vzz_axis": "at 89° to its shortest bond (to Ti)"}}}, "structure": {"cell": {"a": 8.076, "b": 15.358, "c": 7.048}, "sites": [["Cs", "8j", 0.1522, 0.3492, 0], ["Ti", "4a", 0, 0, 0.25], ["Sb", "8j", 0.1717, 0.0962, 0]], "relaxed_in": "r²SCAN+rVV10", "starting_structure": "a guess, made by putting other elements into a known structure and scaling its cell"}, "ground_state": {"method": "r²SCAN+rVV10", "program": "dft", "energy_above_hull_meV_per_atom": 1, "magnetic_order": "none"}, "notes_on_the_results": {"notes": ["By Löwdin's projections, Sb's valence shell holds 1.64 s and 3.91 p electrons, of which the p orbital along the axis of Vzz holds 1.29 electrons, and the two across it 1.31 each on average. These counts move charge from anions to cations, so they compare only between sites with like neighbours, and to about 0.03 electron. In our tests an imbalance of under 0.2 electron followed the gradient poorly. In a few test crystals an s electron was worth about −19 mm/s of shift, and a p electron +1.", "The remaining notes are on the crystal's structure and ground state.", "In r²SCAN+rVV10, a gap as narrow as this crystal's is often half the real one, or less."]}, "run_times": {"this_property": ["r²SCAN+rVV10 single point with electric field gradients (10 atoms, 96 k-points): 82 s on 4 vCPUs (Intel Xeon).", "r²SCAN+rVV10 single point (10 atoms, 96 k-points): 65 s on 4 vCPUs (Intel Xeon).", "Together these used 9.8 vCPU-minutes."]}}